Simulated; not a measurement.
{"formula": "TlAgSe", "space_group": "Pnma", "property": "spin–orbit splittings at the band edges", "method": {"name": "r²SCAN with spin–orbit coupling", "program": "dft", "known_error": "In our tests on 11 semiconductors with no atom heavier than tellurium, r²SCAN's split-off energies were typically 5% under the measured ones (in Carrier and Wei, arXiv:cond-mat/0403409), while its gaps are usually too narrow, and its spin splittings have had only one test against measurement (Sakano et al., arXiv:1205.3005)."}, "notes": ["The bands, and so the gap, were made self-consistent with spin–orbit coupling, with no atom moved.", "The crystal has an inversion, which with time reversal keeps every level twofold, so no band's spins are split.", "Coordinates of k are in the reciprocal axes of the conventional cell.", "The remaining notes are on the crystal's structure and ground state.", "r²SCAN puts Cu's and Ag's filled d levels too high, so such a compound's gap is typically 0.6 to 1.1 eV too narrow, and can close.", "With spin–orbit coupling a gap in r²SCAN is usually too narrow, so it needn't be nearer the real one than the gap without."], "structure": {"cell": {"a": 8.419, "b": 4.67, "c": 7.559}, "sites": [["Tl", "4c", 0.0035, 0.25, 0.181], ["Ag", "4c", 0.3268, 0.25, 0.9155], ["Se", "4c", 0.1812, 0.25, 0.6016]], "relaxed_in": "r²SCAN", "starting_structure": "a calculated one from the Materials Project"}, "values": {"r²SCAN_gap_without_the_coupling_eV": 0.91, "r²SCAN_gap_with_the_coupling_eV": 0.75, "valence_top_at": "near k = (0.23, 0, 0)", "conduction_bottom_at": "near k = (0, 0.5, 0.46)", "valence_spin_splitting_meV": 0, "valence_spin_splitting_coefficient_α_eV_Å": 0, "conduction_spin_splitting_meV": 0, "conduction_spin_splitting_coefficient_α_eV_Å": 0}, "ground_state": {"method": "r²SCAN", "program": "dft", "energy_above_hull_meV_per_atom": 0, "magnetic_order": "none"}, "notes_on_the_results": {"notes": ["Without the coupling, neither edge is a threefold level that lies clear of the other bands, so no split-off energy is given."]}, "run_times": {"this_property": ["r²SCAN+SOC single point with band energies (12 atoms, 54 k-points, with a search for the band edges over many further k-points): 17 s on 16 vCPUs (AMD EPYC)."]}}